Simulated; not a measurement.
{"formula": "Ti3V2O9", "space_group": "C2/c", "property": "surface energy and band edges", "of": {"face": "(0 0 1)", "terminations": ["O, with O at 0.36 Å and V at 0.51 Å beneath it as cut", "O, with O at 0.48 Å and O at 0.84 Å beneath it as cut"]}, "method": {"name": "r²SCAN+U (U = 1.4 eV on Ti and 1 eV on V) on a slab", "program": "dft"}, "notes": ["The cut breaks 7.0 Ti–O (1.90 to 1.99 Å) and 7.0 V–O (2.00 to 2.14 Å) bonds per nm², for the two new faces together.", "The slab's two sides differ, so its energy and stress are their means, and any pair of numbers is in the order of the terminations.", "With a U, the d or f electrons at a face may have several states, and no other was sought.", "The slab is bare and stoichiometric. A learned potential (PET-OMat) chose its cut.", "The remaining notes are on the crystal's structure and ground state.", "In our tests on oxides, the gap in r²SCAN with a U missed measured ones by 0.5 eV on average, and was about as often too wide as too narrow.", "r²SCAN+U can choose the wrong magnetic order, or give one to a crystal that really has none."], "caution": "Some of these results are doubtful; see the notes after them.", "structure": {"cell": {"a": 16.96, "b": 5.032, "c": 7.075, "beta": 105.66}, "sites": [["Ti", "4a", 0, 0, 0], ["Ti", "8f", 0.2156, 0.0027, 0.076], ["V", "8f", 0.0749, 0.5004, 0.3953], ["O", "4e", 0, 0.8206, 0.25], ["O", "8f", 0.0442, 0.3402, 0.1261], ["O", "8f", 0.1082, 0.1436, 0.521], ["O", "8f", 0.1767, 0.33, 0.9332], ["O", "8f", 0.2263, 0.1734, 0.3209]], "relaxed_in": "r²SCAN+U (U = 1.4 eV on Ti and 1 eV on V)", "starting_structure": "a calculated one from the Open Quantum Materials Database", "slab": {"atoms": 84, "thickness_A": 20.4, "surface_cell": {"a": 5.03, "b": 8.85, "gamma": 73.5}}}, "values": {"mean_surface_energy_J_per_m2": null, "ionisation_energy_eV": null, "electron_affinity_eV": null}, "ground_state": {"method": "r²SCAN+U", "program": "dft", "energy_above_hull_meV_per_atom": 14, "magnetic_order": "antiferromagnetic"}, "notes_on_the_results": {"notes": ["As cut, the slab has an electric field inside, from a polar cut or from charge that passes between its sides, and it wasn't relaxed. Another termination of this face needn't have one. Such a field tilts a slab's levels, and makes its energy depend on its thickness. So its figures are unreliable, and none is given as a value."], "on_the_method": {"known_error": "None applies, since it gives no value."}}, "run_times": {"this_property": ["The learned potential PET-OMat, first guess at the structure, which DFT may not use (28 atoms): 11 s on 4 vCPUs (AMD EPYC).", "The learned potential PET-OMat, screening and relaxations of candidate slabs, 5 runs: from 1.8 min (at most 96 atoms, 1 face) to 12 min (at most 200 atoms, 7 faces) on 16 vCPUs (AMD EPYC), summing to 28 min.", "r²SCAN+U relaxation in a fixed cell, 10 runs (spin-polarised): from 53 s (28 atoms, 36 k-points, 6 steps) to 11 min (196 atoms, 2 k-points, cell with vacuum, 9 steps) on 16 vCPUs, summing to 38 min.", "r²SCAN+U relaxation in a fixed cell (308 atoms, 2 k-points, spin-polarised, cell with vacuum, 9 steps): 12 min on 32 vCPUs (AMD EPYC).", "r²SCAN+U single point, 22 runs (spin-polarised): from 19 s (28 atoms, 36 k-points) to 34 min (84 atoms, 77 k-points, cell with vacuum) on 16 vCPUs (AMD EPYC), summing to 2.0 h.", "r²SCAN+U single point (308 atoms, 6 k-points, spin-polarised, cell with vacuum): 10 min on 32 vCPUs (AMD EPYC).", "r²SCAN+U single point with band energies, 3 runs (spin-polarised): from 13 s (28 atoms, 36 k-points, bands at 1 k-point) to 4.3 min (84 atoms, 24 k-points, bands at 29 k-points, cell with vacuum) on 16 vCPUs (AMD EPYC), summing to 8.3 min.", "r²SCAN+U single point with band energies (308 atoms, 6 k-points, bands at 11 k-points, spin-polarised, cell with vacuum): 25 min on 32 vCPUs (AMD EPYC).", "HSE06 single point with band energies (28 atoms, 36 k-points, bands at 3 k-points, spin-polarised): 2.8 min on 16 vCPUs (AMD EPYC).", "HSE06 single point, unfinished (56 atoms, 12 k-points, spin-polarised, cell with vacuum): 20 h on 16 vCPUs (AMD EPYC).", "HSE06 single point (56 atoms, 8 k-points, spin-polarised, cell with vacuum): 1.9 h on 16 vCPUs (AMD EPYC).", "HSE06 single point, out of memory (196 atoms, 2 k-points, spin-polarised, cell with vacuum): 27 s on 16 vCPUs (AMD EPYC).", "Together these used 429 vCPU-hours.", "These runs were for 6 cuts of its faces together."]}}